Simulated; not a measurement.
{"series": "The residual resistivity of HfN (rock salt) with S on sites of N", "what_changes": "their number", "about": "These values are gathered from the members' own records, and the series may have further members that aren't given here. A pair of members is compared in the methods that have both. The methods disagree on it if two put it in opposite orders, each by more than any stated margin, and it's otherwise too close to tell if one is within that margin. Signs are counted likewise. A percentage is null where the mean size is within the margin. Agreement between methods doesn't show that they're right.", "quantities": [{"quantity": "the residual resistivity, in µΩ·cm", "methods_and_checks": ["The Kubo–Greenwood formula on plane-wave DFT in VASP, with our own extrapolation from an added scattering rate η to none, in three random supercells of about 200 sites, with their atoms at rest after relaxations by a learned potential and then PBEsol. The cells' scatter leaves a value unsure by several per cent or more, in all the methods alike, so close members' order is unsure. We didn't calculate whether a crystal would hold so much disorder. We compared about 680 of our results with about 3 defects for each 100 sites, in PBEsol, with the dilute limit by another method and program, which they needn't match exactly. In hosts with ample carriers, about 530 defects with no spin gave a median of 0.99 times that limit, with four fifths between 0.78 and 1.22 times, and all between 0.3 and 2.5. Another 70 weak scatterers, whose limit is under 5 µΩ·cm, gave 0.8 to 2.3 times, and 34 that were run with spin 0.2 to 1.9. In semimetals and other hosts with few carriers, 46 gave 0.1 to 3.3 times. That leaves out the cases that we call unresolved and ten whose guests lay in another place, and no larger amount was compared. The functionals share these errors, so their spread is no bound on them. This method narrowly passed its lab check on crystals. r²SCAN (or PBEsol, for three with moments) was off by a factor of 1.32 on average, where our limit for passing is 1.35, against the measured residual resistivities of 21 crystals with 2 to 26% of vacancies or solutes. It gave 0.6 to 1.3 times the measured value, but 3.5 times for one nitride whose perfect crystal is unstable. It put in the right order all ten pairs that differ only in amount, and whose measured values differ by over 20%. None had interstitials or exchanged atoms, and none was of NiAl, TiN, Ru, Mo, Rh or Ir."], "members": [{"member": "2.9 for each 100 of all its sites, which is 6% of its N sites", "r²SCAN": 9.4, "PBEsol": 8.8, "LDA": 8.8}, {"member": "12.0 for each 100 of all its sites, which is 24% of its N sites", "r²SCAN": 48.5, "PBEsol": 45.3, "LDA": 45.7}], "agreement": {"margin": 2.0, "all methods": {"on_each_member's_sign": {"agree": 2, "disagree": 0}, "on_each_pair's_order": {"agree": 1, "disagree": 0}}, "PBEsol against r²SCAN": {"on_each_member's_sign": {"agree": 2, "disagree": 0}, "on_each_pair's_order": {"agree": 1, "disagree": 0}, "mean_difference": -1.9, "mean_absolute_difference_as_percent_of_the_mean_size": 6.6, "mean_absolute_difference_in_changes_between_members_as_percent_of_their_mean_size": 6.6}, "LDA against r²SCAN": {"on_each_member's_sign": {"agree": 2, "disagree": 0}, "on_each_pair's_order": {"agree": 1, "disagree": 0}, "mean_difference": -1.7, "mean_absolute_difference_as_percent_of_the_mean_size": 5.9, "mean_absolute_difference_in_changes_between_members_as_percent_of_their_mean_size": 5.6}}}]}